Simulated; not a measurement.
{"formula": "RbNiAsF6", "space_group": "P3", "property": "electric field gradients and quadrupole couplings", "method": {"name": "r²SCAN+U (U = 2.4 eV on Ni)", "program": "our DFT code", "known_error": "In our tests on 74 crystals, none a known magnet or with a U, 83 quadrupole couplings lay typically 10% from the measured ones, but small ones can be far off, and in four salts with nearly degenerate d orbitals Fe's Mössbauer splittings were mostly 1.6 to 3 times too large."}, "notes": ["The gradients are for atoms at rest. Vzz is the tensor's principal value of largest size. A coupling is the size of eQVzz/h, for the isotope's tabulated quadrupole moment Q (Stone, IAEA, INDC(NDS)-0833, 2021). A site's number counts its element's sites in the structure's order.", "The gradient at Ni is less sure than the known error says. In our repeats of gradients over 0.3 × 10²¹ V/m² that passed our other checks, our DFT code's and VASP's sizes differed by over a quarter at 17 of 48 sites of Ni and 12 of 44 of Ir, against 4% of all others.", "The gradients are those of the magnetic state, whose order, uneven filling of the orbitals or slight distortion can give a site a gradient or an asymmetry that the structure's symmetry forbids. Where it makes a site's atoms differ, the largest is given. An NQR line leaves out the hyperfine field of that order, which would split it.", "The remaining notes are on the crystal's structure and ground state.", "In our tests on five chlorides and bromides, the gap in r²SCAN with a U was up to 1.5 eV too narrow. We have tested no fluoride, whose gap may be several eV too narrow.", "r²SCAN+U can choose the wrong magnetic order, or give one to a crystal that really has none."], "caution": "Some of these results are doubtful; see the notes after them.", "structure": {"cell": {"a": 5.518, "c": 5.814}, "sites": [["Rb", "1a", 0, 0, 0], ["Ni", "1b", "1/3", "2/3", 0.4817], ["As", "1c", "2/3", "1/3", 0.4969], ["F", "3d", 0.0461, 0.3465, 0.6473], ["F", "3d", 0.4348, 0.4, 0.2938]], "relaxed_in": "r²SCAN+U (U = 2.4 eV on Ni)", "starting_structure": "a calculated one from the Alexandria database"}, "values": {"sites": {"Rb": {"Vzz_1e21_V_per_m2": -5.04, "asymmetry": 0.0, "isotope": "87Rb", "quadrupole_coupling_size_MHz": 16.3, "highest_NQR_line_MHz": 8.14}, "Ni": {"Vzz_1e21_V_per_m2": 0.96, "asymmetry": 0.01, "isotope": "61Ni", "quadrupole_coupling_size_MHz": 3.75, "highest_NQR_line_MHz": 1.88}, "As": {"Vzz_1e21_V_per_m2": -9.99, "asymmetry": 0.0, "Vzz_axis": "along c", "isotope": "75As", "quadrupole_coupling_size_MHz": 75.1, "highest_NQR_line_MHz": 37.5}, "F1": {"Vzz_1e21_V_per_m2": -6.0, "asymmetry": 0.9}, "F2": {"Vzz_1e21_V_per_m2": 12.0, "asymmetry": 0.4}}}, "ground_state": {"method": "r²SCAN+U", "program": "our DFT code", "energy_above_hull_meV_per_atom": 135, "magnetic_order": "ferromagnetic", "kind_of_order_is_decided_in_this_method": false}, "notes_on_the_results": {"notes": ["By Löwdin's projections, As's p orbital along the axis of Vzz holds 0.60 electrons, and the two across it 0.51 each on average. These counts move charge from anions to cations, so they compare only between sites with like neighbours, and to about 0.03 electron. In our tests an imbalance of under 0.2 electron followed the gradient poorly.", "Where the asymmetry is near 1, Vzz's sign and axis say little.", "The remaining notes are on the crystal's structure and ground state.", "The crystal's relaxation began in space group P1 with 9 atoms in the primitive cell, and ended within 0.03 Å of the higher symmetry of space group P3.", "Started from a learned potential's guess instead, DFT relaxes the crystal into another form, with space group C2 and 16.80 Å³ per atom, which is 3 meV per atom lower.", "The magnetic order is undecided, since the lowest states are too close to rank with confidence.", "The gap depends on the order: in r²SCAN+U and on the same k-points, another state, with opposed spins and no net moment, has a gap that is 0.09 eV wider."]}, "run_times": {"this_property": ["Our DFT code, r²SCAN+U single point with electric field gradients (9 atoms, 320 k-points, spin-polarised): 67 s on 16 vCPUs (Intel Xeon).", "Our DFT code, r²SCAN+U single point (9 atoms, 320 k-points, spin-polarised): 32 s on 16 vCPUs (AMD EPYC).", "Together these used 26 vCPU-minutes."]}}